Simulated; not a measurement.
{"formula": "Ba4PtAg", "space_group": "C2/c", "property": "plasma frequency and Fermi velocity", "method": {"name": "r²SCAN+rVV10", "program": "The DFT code and BoltzTraP2 26.3.1", "known_error": "In our tests on 28 metals, its plasma frequencies missed the measured ones by 13% in the median and were mostly too high, most of all in the magnets Fe and FeSn, at 1.7 and 2.6 times the measured."}, "notes": ["BoltzTraP2 interpolated the bands from 6311 irreducible k-points. The sums over the Fermi surface are at 300 K, without spin–orbit coupling. The plasma frequency is Drude's, unscreened. All electrons are taken to have one mean free path λ, which isn't calculated. Correlations that make electrons heavier are left out.", "These are the figures of the magnetic order that is given, and can change much with that order."], "caution": "The crystal's structure or ground state is in some doubt; see the notes after the results.", "values": {"plasma_frequency_eV": 2.29, "rms_fermi_velocity_1e5_m_per_s": 3.43, "resistivity_times_mean_free_path_1e-16_ohm_m2": 34.1, "lowest_plasma_frequency_eV": 2.11, "highest_plasma_frequency_eV": 2.42, "resistivity_times_mean_free_path_along_best_axis_1e-16_ohm_m2": 31.1, "resistivity_times_mean_free_path_along_worst_axis_1e-16_ohm_m2": 39.4, "spin_polarisation_of_current_percent": 18}, "structure": {"cell": {"a": 9.459, "b": 18.255, "c": 7.968, "beta": 125.57}, "sites": [["Ba", "8f", 0.2314, 0.1852, 0.2436], ["Ba", "8f", 0.2315, 0.0537, 0.7319], ["Pt", "4e", 0, 0.0688, 0.25], ["Ag", "4e", 0, 0.5711, 0.25]], "relaxed_in": "r²SCAN+rVV10", "starting_structure": "a calculated one from the Alexandria database"}, "ground_state": {"method": "r²SCAN+rVV10", "program": "dft", "energy_above_hull_meV_per_atom": 65, "magnetic_order": "ferromagnetic", "kind_of_order_is_decided_in_this_method": false}, "notes_on_the_results": {"notes": ["The plasma frequency is 2.42 eV at 4° from the normal to the ab plane, 2.33 at 4° from a and 2.11 along b, with a root mean square of 2.29.", "The resistivity times λ is 31.1 × 10⁻¹⁶ Ω m² at 9° from the normal to the ab plane, 32.7 at 9° from a and 39.4 along b, with a harmonic mean of 34.1.", "The mean plasma frequency is 1.76 eV for the majority spin and 1.47 eV for the minority spin, which add in squares. In these sums the two spins have 0.41 and 0.38 states per eV and atom, with root-mean-square velocities of 3.66 and 3.17 × 10⁵ m/s. With one relaxation time, the current's spin polarisation is 18%, in favour of the majority spin.", "The remaining notes are on the crystal's structure and ground state.", "The magnetic order is undecided, since no order with opposed spins was tried. DFT often gives a metal weak moments that the real one lacks, so this one's may not be real."]}, "run_times": {"this_property": ["r²SCAN+rVV10 single point with band energies, 25 runs (12 atoms, 162 k-points, spin-polarised): from 69 s (bands at 48 k-points) to 4.5 min (bands at 552 k-points) on 16 vCPUs, summing to 63 min.", "BoltzTraP2, band interpolation and Boltzmann transport, 5 runs (12 atoms, 15 bands): from 2 s (124 irreducible k-points) to 23 s (2,206 irreducible k-points) on 4 vCPUs (Intel Xeon), summing to 36 s.", "BoltzTraP2, band interpolation and Boltzmann transport (12 atoms, 15 bands, 6,311 irreducible k-points): 2.0 min on 32 vCPUs (AMD EPYC).", "Together these used 18 vCPU-hours."]}}